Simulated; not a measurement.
{"formula": "Co2ZrGa", "space_group": "Fm-3m", "property": "relaxed structure and formation energy", "method": {"name": "r²SCAN", "program": "dft", "known_error": "On magnetic metals in our tests, it missed measured formation enthalpies by 0.08 eV per atom and volumes by 2% on average. Its competing phases and elements may have used one too. Put on one zero, their energies agreed within 0.13 meV per atom in nine of ten, but about one magnetic run in fifty ended in another state."}, "notes": ["A learned potential took the relaxation's first steps, and DFT finished it. No distortion of lower symmetry was looked for, except any that an order of spins or orbitals brings, so the crystal may be unstable against one.", "The hull is built from a list of measured and predicted phases of these elements, in the same method. Most of those were relaxed by a learned potential and then loosely by DFT, which in a few left the potential's cell as it was.", "In our tests the cohesive energies of 22 transition metals missed by 0.4 eV per atom on average, and a compound carries its elements' errors in proportion.", "The states at the Fermi level are averaged over about 0.1 eV.", "Our list of phases has no other structure of this formula, so none was compared.", "The relaxed crystal is itself among the listed phases, one from the Materials Project.", "r²SCAN puts the magnetic metals Cr, Fe and Co too low in energy beside many of their compounds, so one that has been made can seem unstable, most of all where that element is among its competing phases. In our tests, the formation energies of CoSb, Co₂P, Zr₂Co, HfCo₂, FeGe, FeSi and Cr₃Si lay about 0.1 to 0.2 eV per atom above measured ones, but those of Pt's alloys with Cr or Fe (CrPt₃, FePt, FePt₃ and Fe₃Pt) lay about as far below.", "r²SCAN can give a metal moments that are too large, or that the real one lacks, and can choose the wrong order."], "caution": "Some of these results are doubtful; see the notes after them.", "structure": {"cell": {"a": 6.067}, "sites": [["Co", "8c", 0.25, 0.25, 0.25], ["Zr", "4a", 0, 0, 0], ["Ga", "4b", 0.5, 0.5, 0.5]], "relaxed_in": "r²SCAN", "before_relaxation": {"source": "a calculated one from the Materials Project", "space_group": "Fm-3m", "cell": {"a": 6.026}, "sites": [["Co", "8c", 0.25, 0.25, 0.25], ["Zr", "4a", 0, 0, 0], ["Ga", "4b", 0.5, 0.5, 0.5]]}}, "values": {"formation_energy_eV_per_atom": -0.434, "energy_above_hull_meV_per_atom": 0, "cohesive_energy_eV_per_atom": 4.93, "band_gap_eV": 0.0, "states_at_fermi_level_per_eV_per_atom": 0.25, "unenhanced_sommerfeld_coefficient_mJ_per_K2_per_mol_of_atoms": 0.58, "density_g_per_cm3": 8.29, "volume_Å3_per_atom": 13.95, "magnetic_order": "antiferromagnetic", "kind_of_order_is_decided_in_this_method": true, "net_moment_μB_per_formula_unit": 0.0, "dimensions_of_bonding": 3, "is_polar": false, "nearest_neighbours_Å": {"Co–Ga": 2.63, "Co–Zr": 2.63}, "neighbours": {"Co": "4 Zr at 2.63 Å, 4 Ga at 2.63 Å and 6 Co at 3.03 Å", "Zr": "8 Co at 2.63 Å and 6 Ga at 3.03 Å", "Ga": "8 Co at 2.63 Å and 6 Zr at 3.03 Å"}, "lowest_mixture_of_other_formulas": [{"formula": "ZrCoGa", "space_group": "P-62m", "share_of_atoms": 0.75, "formation_energy_eV_per_atom": -0.526, "structure_is_from": "the Materials Project"}, {"formula": "Co", "share_of_atoms": 0.25}], "energy_above_that_mixture_meV_per_atom": -39}, "notes_on_the_results": {"notes": ["The formation energy is relative to ferromagnetic fcc Co (lower in r²SCAN than its usual form), ω-Zr (lower in r²SCAN than its usual form) and α-Ga.", "In its magnetic order, a distortion strains the crystal by up to 2.3%, which is averaged out in the structure that is given."]}, "run_times": {"relaxation_and_ground_state": ["The learned potential PET-OMat, first guess at the structure, which DFT may not use (4 atoms): 12 s on 4 vCPUs (AMD EPYC).", "r²SCAN single point, 10 runs: from 5 s (4 atoms, 9×9×9 k-mesh, light settings) to 26 s (8 atoms, 768 k-points, spin-polarised) on 4 vCPUs (AMD EPYC), summing to 2.0 min.", "r²SCAN relaxation (4 atoms, 9×9×9 k-mesh, spin-polarised, 4 steps): 11 s on 4 vCPUs (AMD EPYC).", "r²SCAN relaxation, 2 runs (spin-polarised): 9 s (4 atoms, 16×16×16 k-mesh, 3 steps) and 13 s (8 atoms, 360 k-points, 5 steps) on 16 vCPUs (AMD EPYC).", "r²SCAN single point (4 atoms, 9×9×9 k-mesh, spin-polarised, light settings): 10 s on 4 vCPUs (AMD EPYC).", "r²SCAN single point with band energies (8 atoms, 768 k-points, bands at 193 k-points, spin-polarised): 17 s on 16 vCPUs (AMD EPYC).", "Together these used 21 vCPU-minutes."]}}